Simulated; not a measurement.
{"formula": "Ba3Al2Si4", "space_group": "C2/m", "property": "Bader charges", "method": {"name": "r²SCAN, with Bader's analysis of the density", "program": "our DFT code", "known_error": "In our tests on over 100 crystals, our DFT code's and VASP's mean charges of an element differed by 0.01 e in the median, and by about 0.3 e at most, in perchlorates, where our DFT code's match a calculation with all the electrons."}, "notes": ["Sites are numbered by element in the order of the structure's list, and are given only where an element's atoms differ by 0.05 e or more.", "A Bader charge is not an oxidation state: in a salt it's usually smaller, and in an alloy it also counts how the atoms share the space.", "Our own script averages the atoms' charges, and gives any maximum of the density on a bond between two like atoms of a non-metal or metalloid to those atoms.", "Electrons between the atoms, as in an electride, count as an atom's unless the density has a maximum there."], "structure": {"cell": {"a": 13.132, "b": 4.252, "c": 8.909, "beta": 108.79}, "sites": [["Ba", "2a", 0, 0, 0], ["Ba", "4i", 0.4007, 0, 0.3215], ["Al", "4i", 0.294, 0, 0.6593], ["Si", "4i", 0.1243, 0, 0.3978], ["Si", "4i", 0.2777, 0, 0.9453]], "relaxed_in": "r²SCAN", "starting_structure": "a calculated one from the Open Quantum Materials Database"}, "values": {"mean_charges_e": {"Ba": 1.17, "Al": 1.57, "Si": -1.66}, "charges_of_unlike_sites_e": {"Ba1": 1.21, "Ba2": 1.15, "Si1": -2.18, "Si2": -1.15}, "mean_basin_volumes_Å3": {"Ba": 27.6, "Al": 10.4, "Si": 33.0}}, "ground_state": {"method": "r²SCAN", "program": "our DFT code", "energy_above_hull_meV_per_atom": 18, "magnetic_order": "none"}, "notes_on_the_results": {"notes": ["The remaining notes are on the crystal's structure and ground state.", "Another structure of this formula, one from Alexandria in space group C2/m too but with its atoms arranged differently, lies 5 meV per atom below the crystal."]}, "run_times": {"this_property": ["Our DFT code, r²SCAN single point with Bader charges (9 atoms, 400 k-points): 9 s on 16 vCPUs (AMD EPYC)."]}}